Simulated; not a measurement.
{"formula": "VPt2", "space_group": "Immm", "property": "the formation energy and the cohesive energy", "method": {"name": "the RPA on formation and cohesion, starting from the crystal as relaxed in r²SCAN", "program": "VASP 6.6.1", "as_run": ["VASP calculated the energy by the RPA, with exact exchange, on r²SCAN's orbitals, for the structure that r²SCAN relaxed, and moved no atom."], "by_quantity": ["formation energy: RPA"], "in_general": "Exact exchange plus correlation in the random-phase approximation (RPA), on r²SCAN's orbitals, for the relaxed crystal, its elements and most free atoms, without vibrations. It takes metals and magnets. In our tests it missed 41 measured formation enthalpies by 0.05 eV per atom on average, and r²SCAN by 0.07. Twelve light insulators' cohesive energies were 0.1 to 0.4 eV per atom below the measurements in Goldzak et al. (2022). VASP gives the exchange and correlation energies. In a second check, our DFT code repeats them for the crystal and most elements, but no free atom. Our own scripts combine and extrapolate runs with several cutoffs, k-meshes, boxes and frozen cores.", "caveats": ["In our two tests on magnetic alloys the RPA was no surer than r²SCAN: both came within 0.02 eV per atom of CoPt's measured formation enthalpy, and bound FePt about 0.1 too strongly.", "The error is judged from the changes with the k-mesh and from tests against a second program. It leaves out the RPA's own error.", "The RPA's orbitals, r²SCAN's and not PBEsol's, were chosen here partly because they matched measured energies and volumes slightly better, in tests that may have included this crystal."]}, "notes": ["VASP calculated the energy by the RPA, with exact exchange, on r²SCAN's orbitals, for the structure that r²SCAN relaxed, and moved no atom.", "In our two tests on magnetic alloys the RPA was no surer than r²SCAN: both came within 0.02 eV per atom of CoPt's measured formation enthalpy, and bound FePt about 0.1 too strongly.", "The error is judged from the changes with the k-mesh and from tests against a second program. It leaves out the RPA's own error. The calculations went as far as 64 k-points for VPt₂."], "structure": {"cell": {"a": 2.73, "b": 3.823, "c": 8.363}, "sites": [["V", "2a", 0, 0, 0], ["Pt", "4i", 0, 0, 0.3383]], "relaxed_in": "r²SCAN", "starting_structure": "a measured one from the Crystallography Open Database"}, "values": {"formation_energy_by_the_RPA_in_eV_per_atom": -0.58, "cohesive_energy_by_the_RPA_in_eV_per_atom": null}, "notes_on_the_results": {"notes": ["Formation energy by the RPA: −0.58 ± 0.04 eV per atom, from bcc V (space group Im-3m) and fcc Pt (space group Fm-3m), whose energies were found beforehand. Solid V and Pt are as r²SCAN+rVV10 relaxed them.", "r²SCAN itself gives a formation energy of −0.615 eV per atom.", "There is no cohesive energy by the RPA, since this set-up has no energy for a free atom of V. r²SCAN itself gives a cohesive energy of 5.96 eV per atom.", "VPt₂ was run with spin, in the magnetic order that it was relaxed in, and r²SCAN's orbitals give it up to 1.0 μB on an atom."], "on_the_method": {"uncertainty_of_the_calculation": {"formation energy": "0.04 eV per atom"}}}, "run_times": {"this_calculation": ["Choice of k-meshes: 1 s on 4 vCPUs (AMD EPYC).", "VASP, r²SCAN ground state, 2 runs (6 atoms, spin-polarised): 91 s (12 k-points) and 21 min (12×12×12 k-mesh) on 16 vCPUs (AMD EPYC).", "VASP, RPA@r²SCAN total energy with its ground state (6 atoms, 12 k-points, 460 eV cutoff, all bands, 307 eV response cutoff, spin-polarised): 41 min on 32 vCPUs (Intel Xeon).", "VASP, RPA@r²SCAN total energy at reduced cutoffs with its ground state (6 atoms, 12 k-points, 380 eV cutoff, bands to 220 eV, 150 eV response cutoff, spin-polarised): 6.4 min on 16 vCPUs (AMD EPYC).", "VASP, RPA@r²SCAN total energy at reduced cutoffs with its ground state, 2 runs (6 atoms, 380 eV cutoff, bands to 220 eV, 150 eV response cutoff, spin-polarised): 13 min (36 k-points) and 38 min (4×4×4 k-mesh) on 32 vCPUs (AMD EPYC).", "Together these used 57 vCPU-hours."]}}